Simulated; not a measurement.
{"property": "capture of carriers at a defect's level", "host": "crystalline InGaZnO₄, with Ga and Zn ordered in rows", "formula": "InGaZnO4", "space_group": "P2/m", "defect": "Mg on a site of Zn next to an interstitial F", "symbol": "Mg_Zn–F_i", "level": "(+1/0)", "series": ["Capture at the levels of Mg_Zn–F_i in crystalline InGaZnO₄, with Ga and Zn ordered in rows", "Capture at the (+1/0) level of Mg_Zn in crystalline InGaZnO₄, with Ga and Zn ordered in rows, alone and with a neighbouring defect", "Capture at the (+1/0) level of F_i in crystalline InGaZnO₄, with Ga and Zn ordered in rows, alone and with a neighbouring defect"], "method": "Every value is calculated by DFT, and not measured, in our plane-wave PAW DFT code. Each is under its method's name: the screened hybrid HSE06; DD-r²SCAN, which is r²SCAN with a share of 1/ε∞ = 0.247 of unscreened exact exchange; the middle-range hybrid HISS; or plain r²SCAN, whose gap is too narrow. The cell has 168 sites, on r²SCAN's lattice, with one mean-value k-point and smooth cutoffs centred on 510 eV (HSE06 and HISS) and 570 eV (DD-r²SCAN and r²SCAN). Each charge's start came from a search of many sites, shapes and spins in r²SCAN and HSE06, on an earlier build. HSE06 relaxed those starts. To find two states that a downhill path joins, one charge's structure is then given the other charge and relaxed. Each method relaxed both states at those spins, and followed each along the line through the minima, with closed shells kept unpolarised. Lower electronic states were searched for at both minima's structures, and not at the other points. The points take a looser SCF tolerance than the default, which moved a test's energy by under 0.2 meV. Where the carrier leaves its orbital on the defect, the difference of the two curves is extended as a straight line. Levels have Kumagai and Oba's correction (Phys. Rev. B 89, 195205), and count from that method's own band edges. The ions beyond the cell are added, as a second vibration that a point charge displaces, to the relaxation energies, Huang–Rhys factors, light, barriers and cross-sections. Cross-sections follow Alkauskas, Yan and Van de Walle (Phys. Rev. B 90, 075202), on each method's anharmonic curves. All take HSE06's electron–phonon coupling with the bands within 26 meV of the edge, uncorrected for the cell's charge, and a point charge's Sommerfeld factor at HSE06's harmonic mean mass. That analysis is by our own code. There is no spin–orbit coupling, dispersion term, vibrational entropy or narrowing of the gap by vibrations.", "lab_check": {"result": "This kind missed most of the marks that were set before it was compared with measurements. Only its levels passed. The figures are HSE06's, mostly for Si, Ge and GaN, and no gate oxide or silicon nitride was checked.", "levels": "Passed in HSE06 and DD-r²SCAN, and missed in the other two. 55 of 57 were found, and missed by 0.13 eV on average (10% of the gap), and by up to 0.67. DD-r²SCAN's missed by 0.13, HISS's by 0.18 and r²SCAN's by 0.28. Differences within a host missed by 0.14 eV, which is 90% of their mean size, though those over 0.2 eV had the right sign in 93% of pairs. The only three in oxides (Ga₂O₃ and ZnO) were all about 0.4 eV too shallow (34 to 71% of their depth). HSE06's gaps of GaN and AlN are 8% too narrow, and the other hybrids' 5 to 16% too wide. Oxides' gaps may be further off.", "relaxation_energies": "Missed. 20 were too large by 0.17 eV on average (53% of the measured mean), as an offset and not a factor, and the other hybrids' were larger still. In GaN about 0.07 eV of that comes from how the measured ones are defined. Changes within a host were good to 28%, and those over 0.1 eV had the right sign in 96% of pairs. Ten phonon energies were 37% too low, largely as they leave out the ions beyond the cell.", "light": "Missed. All 16 energies were too low, by 0.45 eV on average (17%; DD-r²SCAN's missed by 12% and HISS's by 11%) and by up to 1.3 in ZnO, though changes over 0.2 eV within a host all had the right sign. Ten widths in GaN were within 11% on average, but their order was unreliable.", "cross_sections": "Missed badly. 30 of 44 got a value. The 16 that release under three times their relaxation energy were off by a median factor of 10, and by up to 10⁵. The other 14 were off by a median factor of about 6,000, and by up to 10¹⁰ or more, nearly all too low, as were all 7 at attractive centres.", "barriers": "Missed. The cross-sections' own had a value for only 11, which missed by 0.02 eV on average, or as much as their size. Of the 16 classical barriers on the curves, 8 were under 0.1 eV, and the rest were 0.12 to 2.3 eV. So a high barrier or a small cross-section here doesn't show that the real capture is slow."}, "known_error": "A random sample, of 69 levels of 25 defects, was repeated in HSE06 in a cell about twice as large, at one k-point. In gaps over 2 eV the levels moved by 0.3% of the gap on average, the relaxation energies by 1.5% of their mean and the barriers by 5% of theirs. In narrower gaps those were 1.3%, 7% and 27%, the last mostly in a few cases. Cross-sections typically moved under twofold, but at worst by over 10⁵ (in Ge). By the later, fuller set of those repeats, about one in nine distances between the minima, and one in seven Huang–Rhys factors, moved by 10% or more. Searching 26 crossings in all coordinates changed their barriers by about 20% of their mean, and lowered 5 by over 0.1 eV. In a small cell, VASP's HSE06 repeated 172 sums of the two relaxation energies to 0.3% of their mean in the wider gaps, and to 0.5% in the narrower. In one more it ended in another electronic state, and was 55% higher. A barrier that rests on an extended curve is rough. Searching 61 defects again, with three times the random moves, found a lower state at 7 of their 183 stable charges (4%).", "definitions": "Q is the mass-weighted distance along the straight line from the higher charge's minimum (x = 0) to the lower's (x = 1). A charge's relaxation energy is its energy at the other's structure above its own minimum. Its phonon energy is from the cell's curvature along Q about that minimum, and its Huang–Rhys factor counts the phonons in its relaxation. A barrier on the curves is the least classical energy at which the two states meet, with the carrier at its band's edge. Tunnelling or a crossing off the line can make a real activation energy far lower, and a repulsive centre's field adds to it. Marcus's is (released − λ)²/4λ, for the mean relaxation energy λ, where the two are within twofold. A capture is inverted if it releases more than the final charge's relaxation energy. Light's energies are vertical ones, between the level and that band's edge. They're given where they lie in the gap and both charges keep the carrier on the defect, and don't show that it glows. A width is at half height, for a Gaussian. It takes one vibration along the line for all those in the cell, and so is narrower than they would give wherever soft and stiff ones both take part. A cross-section is for direct capture by many phonons alone, into one final structure, and is the coefficient over √(3kT/m), with the density-of-states mass. It leaves out capture through excited or hydrogen-like states, other vibrations, Auger capture and light, so a real one can be far larger. The carrier is taken to be in its band, though many oxides trap holes by themselves. A host's atom between the sites, with an empty site beside it, has sometimes just swung aside by about 1 Å, with its bonds whole. A small v is a vacancy.", "notes_with_values_in_HSE06_unless_they_name_another_method": ["Some of these results are doubtful; see the notes after them."], "band_gap_eV": {"HSE06": 3.02, "DD-r²SCAN": 4.08, "HISS": 4.04, "r²SCAN": 1.79}, "level_above_valence_band_eV": {"HSE06": 0.46, "DD-r²SCAN": 1.05, "HISS": 0.92, "r²SCAN": -0.17}, "distance_between_the_minima_u½Å": {"HSE06": 3.62, "DD-r²SCAN": 3.61, "HISS": 4.26, "r²SCAN": 3.95}, "longest_move_of_an_atom_Å": {"HSE06": 0.22, "DD-r²SCAN": 0.24, "HISS": 0.44, "r²SCAN": 0.36}, "part_of_each_relaxation_energy_from_ions_beyond_the_cell_eV": 0.26, "states": [{"charge": 1, "net_spin_μB": 2, "structure_in_HSE06": "One Mg lies on a 5-fold site of Zn, with 1 F at 1.93 Å and 5 O at 1.99 to 2.23 Å. One F lies between the sites, with 1 Mg at 1.93 Å, 1 Zn at 1.93 Å, 1 Ga at 1.95 Å and 3 O at 2.31 to 2.38 Å. Those two atoms are 1.93 Å apart.", "relaxation_is_a_rough_one_from_an_extended_curve_in": "HSE06, DD-r²SCAN and HISS", "relaxation_energy_eV": {"HSE06": 1.2, "DD-r²SCAN": 1.24, "HISS": 1.36}, "phonon_energy_meV": {"HSE06": 24, "DD-r²SCAN": 26, "HISS": 25}, "Huang_Rhys_factor": {"HSE06": 43.0, "DD-r²SCAN": 41.0, "HISS": 47.0}}, {"charge": 0, "net_spin_μB": 1, "structure_in_HSE06": "One Mg lies on a 5-fold site of Zn, with 1 F at 1.99 Å and 5 O at 2.02 to 2.20 Å. One F lies between the sites, with 1 Ga at 1.88 Å, 1 Zn at 1.96 Å, 1 Mg at 1.99 Å and 3 O at 2.27 to 2.36 Å. Those two atoms are 1.99 Å apart.", "relaxation_energy_eV": {"HSE06": 1.44, "DD-r²SCAN": 1.4, "HISS": 1.45, "r²SCAN": 0.39}, "phonon_energy_meV": {"HSE06": 29, "DD-r²SCAN": 28, "HISS": 25}, "Huang_Rhys_factor": {"HSE06": 44.0, "DD-r²SCAN": 44.0, "HISS": 51.0}}], "electron_capture": {"reaction": "Mg_Zn–F_i(+1) + e⁻ → Mg_Zn–F_i(0)", "centre": "attractive", "energy_released_eV": {"HSE06": 2.56, "DD-r²SCAN": 3.03, "HISS": 3.13, "r²SCAN": 1.96}, "barrier_rests_on_an_extended_curve_in": "HSE06, DD-r²SCAN and HISS", "Marcus's_barrier_eV": {"HSE06": 0.29, "DD-r²SCAN": 0.55, "HISS": 0.53}, "emitted_light_eV": {"HSE06": 1.13, "DD-r²SCAN": 1.63, "HISS": 1.68, "r²SCAN": 1.57}, "its_width_at_0_K_eV": {"DD-r²SCAN": 0.52, "HISS": 0.49}, "doubts_on_the_cross_section": "The coupling was taken at a minimum beyond the stretch over which the curves follow one orbital, so it may be another orbital's. An attractive centre often captures much faster through its hydrogen-like states.", "direct_multiphonon_cross_section_at_300_K_cm²": {"HSE06": 1.1e-17, "DD-r²SCAN": 8.4e-21, "HISS": 4.7e-22}, "its_range_among_the_hybrids_in_decades": 4.4, "in_HSE06": {"coupling_eV_per_u½Å": 0.018, "coupling_taken_at": "Mg_Zn–F_i(+1)", "Sommerfeld_factor_at_300_K": 6.9, "coefficient_at_300_K_cm³_per_s": 2.6e-10, "cross_section_cm²": {"150 K": 2e-18, "450 K": 3.3e-17}, "its_activation_energy_near_300_K_eV": 0.07}}, "hole_capture": {"reaction": "Mg_Zn–F_i(0) + h⁺ → Mg_Zn–F_i(+1)", "centre": "neutral", "energy_released_eV": {"HSE06": 0.46, "DD-r²SCAN": 1.05, "HISS": 0.92, "r²SCAN": -0.17}, "barrier_rests_on_an_extended_curve_in": "HSE06, DD-r²SCAN and HISS", "barrier_on_the_curves_eV": {"DD-r²SCAN": 0.01, "HISS": 0.04}, "Marcus's_barrier_eV": {"HSE06": 0.14, "DD-r²SCAN": 0.01, "HISS": 0.04}, "absorbed_light_that_frees_the_carrier_eV": {"HSE06": 1.89, "DD-r²SCAN": 2.45, "HISS": 2.36, "r²SCAN": 0.22}, "doubts_on_the_cross_section": "The coupling along the line is very weak, as it is where symmetry forbids it, so other vibrations, or a band just past the edge, may carry the capture. The coupling was taken at a minimum beyond the stretch over which the curves follow one orbital, so it may be another orbital's.", "direct_multiphonon_cross_section_at_300_K_cm²": {"HSE06": 2.6e-18, "DD-r²SCAN": 2.6e-16, "HISS": 9.9e-17}, "its_range_among_the_hybrids_in_decades": 2.0, "in_HSE06": {"coupling_eV_per_u½Å": 0.0029, "coupling_taken_at": "Mg_Zn–F_i(+1)", "Sommerfeld_factor_at_300_K": 1.0, "coefficient_at_300_K_cm³_per_s": 2.1e-11, "cross_section_cm²": {"150 K": 3.3e-19, "450 K": 6.6e-18}, "its_activation_energy_near_300_K_eV": 0.07}}, "agreement_between_methods": {"the_level_lies": {"in the gap's lower half": "HSE06, DD-r²SCAN and HISS", "outside the gap": "r²SCAN"}, "the_lower_barrier_on_the_curves_is": {"the hole's": "HSE06, DD-r²SCAN and HISS"}, "the_electron's_capture_is": {"inverted": "HSE06, DD-r²SCAN and HISS"}, "the_hole's_capture_is": {"not inverted": "HSE06, DD-r²SCAN and HISS"}, "range_of_λ_among_the_hybrids_as_percent_of_its_mean": 6}, "atoms_in_HSE06": {"orbital_that_takes_the_carrier": "By Löwdin's projections at x = 0.5 and one k-point, which can make like atoms differ, it has 47% on O9 (mostly p) and 33% on O5 (mostly p), and 9% on the half of the atoms that is furthest from the defect.", "bonds_and_near_distances_that_change_most_Å_from_+1_to_0": ["O5–O9 2.28 → 2.56", "Ga3–O9 2.517 → 2.315", "Zn1–O5 2.207 → 2.011", "O5–Mg1 2.226 → 2.040", "Zn2–O6 2.214 → 2.125", "O9–Zn4 2.025 → 1.941", "Zn3–O9 2.025 → 1.943"], "columns": "atom | place at x = 0, in Å from the defect's middle | move to x = 1, in Å | moments at x = 0 and 1, in μB | Bader charges likewise", "nearest_atoms": ["Mg1 | -0.06 0.96 0.02 | 0.03 -0.06 -0.02 | 0.01 0.00 | 1.76 1.76", "F1 | 0.06 -0.96 -0.02 | -0.09 -0.12 -0.10 | 0.03 0.03 | -0.81 -0.81", "Zn1 | 1.78 -1.84 -0.03 | 0.04 0.10 -0.03 | 0.01 0.00 | 1.41 1.39", "Ga1 | -1.73 -1.74 0.03 | -0.06 0.00 -0.01 | 0.01 0.00 | 2.04 2.04", "O1 | 0.05 2.93 0.29 | 0.00 -0.01 -0.01 | 0.00 0.00 | -1.41 -1.41", "O2 | -0.02 1.00 -2.01 | -0.04 0.00 -0.02 | 0.00 0.00 | -1.37 -1.37", "O3 | -1.95 0.16 0.22 | -0.01 0.01 0.00 | 0.00 0.00 | -1.40 -1.40", "O4 | 0.03 1.03 2.19 | 0.02 0.00 0.00 | 0.00 0.00 | -1.38 -1.38", "O5 | 2.01 0.30 0.50 | -0.15 -0.06 -0.15 | 0.40 0.00 | -1.14 -1.40", "O6 | -0.11 -3.23 0.38 | -0.02 -0.04 0.08 | 0.61 0.62 | -0.94 -0.93", "O7 | 1.63 -1.88 -2.01 | 0.00 -0.02 -0.02 | 0.01 0.00 | -1.30 -1.30", "O8 | -1.67 -1.89 -1.90 | -0.05 -0.01 -0.02 | 0.01 0.01 | -1.32 -1.32", "Zn2 | -0.02 -2.78 2.54 | 0.02 0.03 -0.03 | 0.01 0.01 | 1.37 1.38", "Ga2 | 1.59 0.04 2.55 | 0.13 0.08 -0.13 | 0.00 0.00 | 2.00 1.99", "Ga3 | 3.47 1.13 -0.19 | -0.07 -0.04 0.16 | 0.00 0.00 | 1.97 1.98", "O9 | 3.21 0.98 2.31 | 0.12 0.06 -0.03 | 0.51 0.00 | -1.02 -1.34", "O10 | -0.08 -4.73 2.19 | -0.01 -0.02 0.04 | 0.28 0.28 | -1.18 -1.19", "Zn3 | 3.33 2.99 2.52 | 0.02 -0.02 0.03 | 0.01 0.00 | 1.37 1.36", "Zn4 | 5.00 0.07 2.55 | -0.01 0.02 0.03 | 0.01 0.00 | 1.37 1.36", "O11 | 3.35 2.92 4.50 | 0.01 0.04 0.04 | 0.02 0.00 | -1.30 -1.31", "O12 | 4.98 0.09 4.53 | 0.04 -0.02 0.04 | 0.02 0.00 | -1.30 -1.31"]}, "curves_in_HSE06": {"columns": "x | Q in u½Å | the cell's energy in eV above its own minimum, of Mg_Zn–F_i(+1) | of Mg_Zn–F_i(0). Brackets mark a point that the curve leaves out, as one charge's electrons are changing their state there or before it, and a dash one that wasn't obtained.", "points": ["-1.61 | -5.84 | 2.552 | –", "-1.20 | -4.33 | 1.408 | –", "-0.79 | -2.88 | 0.608 | –", "-0.40 | -1.44 | 0.148 | (1.291)", "0.00 | 0.00 | 0.000 | (1.177)", "0.25 | 0.91 | 0.056 | 0.700", "0.50 | 1.81 | 0.218 | 0.317", "0.75 | 2.72 | (0.461) | 0.081", "1.00 | 3.62 | (0.602) | 0.000", "1.33 | 4.82 | (0.749) | 0.148", "1.66 | 6.03 | (1.196) | 0.611", "2.00 | 7.23 | (1.975) | 1.412", "2.33 | 8.46 | – | 2.613"]}, "host_crystal": {"primitive_cell_Å": ["6.6346 0.0248 0.0275", "-1.6479 2.8543 0.0000", "1.6985 0.9806 8.6074"], "supercell_matrix": [[-2, -3, 1], [0, 3, -1], [-1, -3, -1]], "nearest_image_Å": 13.2, "means_over_directions_in_r²SCAN": {"optical_permittivity": 4.05, "static_permittivity": 11.9, "mean_longitudinal_optical_phonon_meV": 70}, "masses_of_one_band_and_valley_in_HSE06": {"electron": {"density_of_states": 0.25, "harmonic_mean": 0.25}, "hole": {"density_of_states": 2.1, "harmonic_mean": 1.7}}}, "notes_on_the_results": {"notes_with_values_in_HSE06_unless_they_name_another_method": ["The search for starts, in HSE06 or r²SCAN, met a state well under its own lowest Mg_Zn–F_i(+1), at this charge or another, in which the host had rearranged further or another defect had formed. That state wasn't taken as a start.", "In the search for starts Mg_Zn–F_i(+1) had another spin within 0.1 eV, so its spin is undecided.", "This Mg_Zn–F_i(0) lies 0.03 eV above the lowest that was found at that charge. The level between the two charges' lowest states is at 0.43 eV from the valence band's edge.", "The search for starts, in HSE06 or r²SCAN, met a state well under its own lowest Mg_Zn–F_i(0), at this charge or another, in which the host had rearranged further or another defect had formed. That state wasn't taken as a start.", "In HSE06 the carrier changes its orbital on the defect between the minima. The curves keep to one orbital, so barriers beyond that change are less sure.", "In r²SCAN an atom ended over 0.25 Å from its start, so the values are for another structure than HSE06's.", "In r²SCAN the level lies outside the gap, so one of the two charges would give up its carrier to a band.", "In r²SCAN the two states didn't keep one localised orbital and their own minima along the line, so there are no curves."]}, "run_times": ["HSE06 relaxation and search for lower electronic states in our DFT code, 3 runs (169 atoms): 30 to 43 s each on one H100.", "HSE06 in our DFT code: both charges' relaxations, the points of both curves, and the searches for lower electronic states (169 atoms): 286 s on one H100.", "HSE06 relaxation of the perfect supercell, and band edges in the primitive cell, in our DFT code (168 atoms): 20 s on one H200.", "HSE06 electron–phonon couplings with the band edges in our DFT code (169 atoms): 120 s on one H100.", "DD-r²SCAN in our DFT code: both charges' relaxations, the points of both curves, and the searches for lower electronic states (169 atoms): 483 s on one H100.", "DD-r²SCAN relaxation of the perfect supercell, and band edges in the primitive cell, in our DFT code (168 atoms): 20 s on one H200.", "HISS in our DFT code: both charges' relaxations, the points of both curves, and the searches for lower electronic states (169 atoms): 542 s on one H100.", "HISS relaxation of the perfect supercell, and band edges in the primitive cell, in our DFT code (168 atoms): 41 s on one H200.", "r²SCAN in our DFT code: both charges' relaxations, the points of both curves, and the searches for lower electronic states (169 atoms): 2,145 s on 32 vCPUs (AMD EPYC 9755).", "r²SCAN relaxation of the perfect supercell, and band edges in the primitive cell, in our DFT code (168 atoms): 36 s on 32 vCPUs (AMD EPYC)."]}